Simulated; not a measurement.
{"formula": "V2FePd6", "space_group": "Fmmm", "property": "relaxed structure and formation energy", "method": {"name": "r²SCAN", "program": "dft", "known_error": "On magnetic metals in our tests, it missed measured formation enthalpies by 0.08 eV per atom and volumes by 2% on average. Its competing phases and elements may have used any of our builds. Put on one zero, their energies agreed within 0.13 meV per atom in nine of ten, but about one magnetic run in fifty ended in another state."}, "notes": ["A learned potential took the relaxation's first steps, and DFT finished it. No distortion of lower symmetry was looked for, except any that an order of spins or orbitals brings, so the crystal may be unstable against one.", "The hull is built from a list of measured and predicted phases of these elements, in the same method. Most of those were relaxed by a learned potential and then loosely by DFT, which in a few left the potential's cell as it was.", "In our tests the cohesive energies of 22 transition metals missed by 0.4 eV per atom on average, and a compound carries its elements' errors in proportion.", "The states at the Fermi level are averaged over about 0.1 eV.", "A label such as Pd1 counts that element's sites, in the structure's order.", "The formation energy is relative to bcc V, ferromagnetic bcc Fe and fcc Pd (ferromagnetic in r²SCAN, unlike the real metal; the moments lower that metal by about 10 meV per Pd atom).", "Our list of phases has no other structure of this formula, so none was compared.", "r²SCAN puts the magnetic metals Cr, Fe and Co too low in energy beside many of their compounds, so one that has been made can seem unstable, most of all where that element is among its competing phases. In our tests, the formation energies of CoSb, Co₂P, Zr₂Co, HfCo₂, FeGe, FeSi and Cr₃Si lay about 0.1 to 0.2 eV per atom above measured ones, but those of Pt's alloys with Cr or Fe (CrPt₃, FePt, FePt₃ and Fe₃Pt) lay about as far below.", "r²SCAN can give a metal moments that are too large, or that the real one lacks, and can choose the wrong order."], "values": {"formation_energy_eV_per_atom": -0.27, "energy_above_hull_meV_per_atom": 1, "cohesive_energy_eV_per_atom": 4.56, "band_gap_eV": 0.0, "states_at_fermi_level_per_eV_per_atom": 0.55, "unenhanced_sommerfeld_coefficient_mJ_per_K2_per_mol_of_atoms": 1.29, "density_g_per_cm3": 10.2, "volume_Å3_per_atom": 14.4, "magnetic_order": "antiferromagnetic", "kind_of_order_is_decided_in_this_method": true, "net_moment_μB_per_formula_unit": 0.0, "dimensions_of_bonding": 3, "is_polar": false, "nearest_neighbours_Å": {"V–Pd": 2.63, "Fe–Pd": 2.67}, "neighbours": {"V": "8 Pd (2 at 2.63, 4 at 2.66 and 2 at 2.71 Å), 2 Fe at 2.69 Å and 2 V at 2.85 Å [cuboctahedron]", "Fe": "8 Pd (4 at 2.67 and 4 at 2.68 Å) and 4 V at 2.69 Å [cuboctahedron]", "Pd1": "2 V at 2.63 Å, 2 Fe at 2.68 Å and 8 Pd (4 at 2.75, 2 at 2.81 and 2 at 2.85 Å) [cuboctahedron]", "Pd2": "3 V (2 at 2.66 and 1 at 2.71 Å), 1 Fe at 2.67 Å and 8 Pd at 2.73 to 2.86 Å [cuboctahedron]"}, "shortest_distances_of_other_pairs_Å": {"Fe–Fe": 3.87}, "lowest_mixture_of_other_formulas": [{"formula": "VPd2", "space_group": "Immm", "share_of_atoms": 0.5, "formation_energy_eV_per_atom": -0.314, "structure_is_from": "the Materials Project"}, {"formula": "VFe2Pd6", "space_group": "Fmmm", "share_of_atoms": 0.5, "formation_energy_eV_per_atom": -0.229, "structure_is_from": "Alexandria"}], "energy_above_that_mixture_meV_per_atom": 1}, "structure": {"cell": {"a": 3.869, "b": 11.497, "c": 11.654}, "sites": [["V", "8i", 0, 0, 0.34], ["Fe", "4a", 0, 0, 0], ["Pd", "8h", 0, 0.3387, 0], ["Pd", "16m", 0, 0.1583, 0.1675]], "relaxed_in": "r²SCAN", "before_relaxation": {"source": "a calculated one from the Alexandria database", "space_group": "Fmmm", "cell": {"a": 3.913, "b": 11.412, "c": 11.755}, "sites": [["V", "8i", 0, 0, 0.3434], ["Fe", "4a", 0, 0, 0], ["Pd", "8h", 0, 0.3395, 0], ["Pd", "16m", 0, 0.1554, 0.1681]]}}, "run_times": {"relaxation_and_ground_state": ["The learned potential PET-OMat, first guess at the structure, which DFT may not use (9 atoms): 9 s on 4 vCPUs (AMD EPYC).", "r²SCAN single point, 7 runs (9 atoms): from 15 s (81 k-points, spin-polarised) to 39 s (375 k-points, spin-polarised, light settings) on 4 vCPUs (AMD EPYC), summing to 2.7 min.", "r²SCAN single point, 11 runs (spin-polarised): from 11 s (18 atoms, 160 k-points, light settings) to 35 s (18 atoms, 180 k-points, light settings) on 16 vCPUs (AMD EPYC), summing to 3.5 min.", "r²SCAN relaxation (9 atoms, 375 k-points, spin-polarised, 7 steps): 4.0 min on 16 vCPUs (AMD EPYC).", "r²SCAN relaxation, 2 runs (18 atoms, spin-polarised, 5 steps): 26 s (160 k-points) and 27 s (180 k-points) on 16 vCPUs (AMD EPYC).", "r²SCAN single point with band energies (18 atoms, 324 k-points, bands at 147 k-points, spin-polarised): 53 s on 16 vCPUs (AMD EPYC).", "Together these used 2.7 vCPU-hours."]}}